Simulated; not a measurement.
{"formula": "C7H7NO6Sr", "space_group": "P-1", "property": "point defect", "of": {"defect": "Cl on O's site", "site": ["O", "2i", 0.3518, 0.8509, 0.4703]}, "method": {"name": "r²SCAN+rVV10 supercell at one k-point, searched from several starting structures in PBEsol, relaxed in VASP, given its energies by single points in our DFT code, corrected for its size, and set against HSE06's band edges", "program": "VASP 6.6.1 for the supercells' structures, with our DFT code for their energies, our DFT code for the band edges and the permittivity, and pydefect 0.10.1 for the correction", "known_error": "Twenty donors' levels were 0.15 eV from measured ones on average, but the seven deeper than 0.1 eV were 0.4 off and the worst 1.4; formation energies were 0.5 eV off for Schottky and Frenkel pairs, nearly all in halides, and a like calculation of neutral oxygen vacancies was 0.8 eV off. All those tests but the oxygen vacancies' had VASP's energies for the supercells, and not our DFT code's. The cells weren't relaxed again in our DFT code, which would usually change the energies only slightly."}, "notes": ["The remaining notes are on the crystal's structure and ground state.", "The gap in r²SCAN+rVV10 is typically 20 to 30% too narrow, by our tests."], "caution": "Some of these results are doubtful; see the notes after them.", "values": {"host_band_gap_eV": 4.77, "stable_charges": null, "transition_levels": [{"charges": "+1/0", "above_valence_band_eV": null, "below_conduction_band_eV": null}], "formation_energy_with_fermi_level_at_valence_band_top_eV": {"+1": -0.63, "0": null}, "formation_energy_with_fermi_level_in_mid_gap_eV": 1.75, "growth_for_these_energies": {"chemical_potentials_from_elements_at_0_K_eV": {"Cl": -2.15, "O": -2.39}, "in_equilibrium_with": ["the phases into which the crystal would decompose, in its place", "elemental C", "solid H₂O from the Materials Project", "solid (NH₄)₂CO₃·H₂O from OQMD", "solid NH₄Cl from the Materials Project", "solid (NH₄)₄(CO₃)(HCO₃)₂·H₂O from the Materials Project"]}}, "structure": {"cell": {"a": 7.656, "b": 7.966, "c": 8.036, "alpha": 88.43, "beta": 71.37, "gamma": 72.68}, "sites": [["Sr", "2i", 0.1929, 0.151, 0.369], ["C", "2i", 0.1304, 0.872, 0.1738], ["C", "2i", 0.1762, 0.6948, 0.0844], ["C", "2i", 0.1825, 0.6757, 0.9114], ["C", "2i", 0.2108, 0.4854, 0.6554], ["C", "2i", 0.211, 0.5436, 0.1752], ["C", "2i", 0.2239, 0.5077, 0.8353], ["C", "2i", 0.2608, 0.3639, 0.9358], ["O", "2i", 0.0275, 0.9023, 0.3335], ["O", "2i", 0.1325, 0.6229, 0.5915], ["O", "2i", 0.201, 0.9846, 0.0864], ["O", "2i", 0.2743, 0.3331, 0.5788], ["O", "2i", 0.3518, 0.8509, 0.4703], ["O", "2i", 0.4445, 0.9351, 0.7574], ["N", "2i", 0.2533, 0.3809, 0.1033], ["H", "2i", 0.1478, 0.7902, 0.8385], ["H", "2i", 0.2021, 0.5553, 0.3124], ["H", "2i", 0.2924, 0.2313, 0.8803], ["H", "2i", 0.2794, 0.7664, 0.5071], ["H", "2i", 0.3558, 0.9411, 0.8785], ["H", "2i", 0.3782, 0.9192, 0.6766], ["H", "2i", 0.4899, 0.7836, 0.4284]], "relaxed_in": "r²SCAN+rVV10", "starting_structure": "a measured one from the Crystallography Open Database"}, "ground_state": {"method": "r²SCAN+rVV10", "program": "our DFT code", "energy_above_hull_meV_per_atom": 145, "magnetic_order": "none"}, "notes_on_the_results": {"notes": ["Charges from +1 to −1 were calculated, in a supercell of 88 atoms whose images lie 9.2 Å apart. There, at one mean-value k-point, away from Γ, VASP relaxed 13 defect structures with PBEsol, and then, with r²SCAN+rVV10, the best at each charge that the defect held. A relaxation stops, often at its first step in the second functional, once it is predicted to gain under 4 meV more in the first or 8 meV in the second, and that gain is counted. One that runs out of steps may have up to 50 meV left. The size correction (after Kumagai and Oba) uses a static permittivity of 3.7 to 5.4 by axis. Of three sites it is on the one that is lowest at a charge of +1, by 0.90 and 0.97 eV in PBEsol. Its other charges were started only there, and on another site its levels may differ. Of the six sites that O has, only three were calculated.", "Aligned by the mean electrostatic potential, HSE06's valence-band top lies 0.67 eV below r²SCAN+rVV10's, and its conduction-band bottom 0.45 eV above r²SCAN+rVV10's, whose gap is 3.65 eV with the supercell's settings. Unless it is said below, a deep level stays put while those edges move, so its depth changes by that edge's shift.", "The formation energies and levels are from single points in our DFT code with r²SCAN+rVV10, at the same k-point, on the structures that VASP relaxed: the perfect cell's and the defect's at charges of +1, 0 and −1. The elements' energies are our DFT code's too, as the chemical potentials are. The structures, the spins, the orbitals that decide which states count and the trapped electron's binding are VASP's. So are r²SCAN's own gap and band edges above.", "The level (+1/0) isn't settled: at a charge of 0, the search for a trapped electron found only one that has at most a quarter of its orbital on any one atom, and whose depth this method can't give. Such a carrier can still be a small polaron that one atom shares with its neighbours. By r²SCAN or r²SCAN+rVV10, with the self-interaction taken out, most that we examined had over two thirds of their orbital on seven atoms. Whatever that state's energy, the charges +1 and −1 cross 3.35 eV above the valence-band top and 1.42 eV below the conduction-band bottom, so the donor level is at least that deep.", "At a charge of +1, it has 2 H at 1.74 to 1.90 Å, where O had 2 H at 0.98 Å, and lies 0.4 Å off the site, and 2 H atoms have moved 1.0 Å away from the defect's site. At a charge of −1, it has 3 H at 1.87 to 2.13 Å, where O had 3 H at 0.98 to 1.85 Å, and lies 0.4 Å off the site, and 2 H atoms have moved 1.0 to 1.2 Å away from the defect's site.", "By these energies the crystal can't form from H₂, N₂ and O₂ at 1000 K and 1 bar (−0.71 eV for H, −1.03 eV for N and −1.10 eV for O), so, of the growths that its competing phases allow, the one that needs the least of those gases is taken, whether or not it is the best. These energies put the crystal 145 meV per atom above its competing phases of other formulas, so it is taken as level with them, which narrows the chemical potentials' range or fixes them.", "These further numbers aren't settled. A state at a charge of 0 isn't counted, since a carrier might trap itself more deeply. If it is counted, then by r²SCAN+rVV10's own states, at +1, 0 and −1, (+1/0) lies 1.49 eV below the conduction-band bottom, and (0/−1) lies 1.35 eV below the conduction-band bottom. At a charge of 0 the search for a trapped electron found one that is bound by 1.96 eV, but only 17% of it lies on its leading atom. The distortion that traps the electron costs 0.62 eV, so that its light would peak at 2.19 eV.", "Whether a charge more negative than 0 is stable isn't known, since that turns on an energy that this method can't give.", "These numbers aren't settled, and are only for information. The charges that came out stable are +1 and −1. With the Fermi level at the valence-band top, the formation energy came out at 3.88 eV or less at a charge of 0 and 6.07 eV at −1. A bound isn't a run's energy, but that of the next charge with a weakly bound carrier added. Counted from the valence-band top, the runs put the level (+1/−1) at 3.35 eV.", "With the Fermi level less than 0.63 eV above the valence-band top its energy is below zero, so it would form until it had pushed the Fermi level back. No growth is in equilibrium with so unstable a crystal. Its own atoms' chemical potentials are on average 0.15 eV higher than those that are used, and one element's may be many times that, which would shift the formation energies, but not the levels. The supercell's shape and volume were held, and the strain around this Cl reaches its images, so the formation energies may be too high or too low.", "Only the nearest neighbours are listed, so longer bonds may be left out. HSE06 often makes so wide a gap too narrow, by a few tenths of an eV or, in the widest, by over 2 eV, so levels may lie further from one edge or both than is given, and one just inside the true gap may be missed. The edges' error also passes into the formation energies of charged states, and of those with a shallow or localised carrier."]}, "run_times": {"this_property": ["Our DFT code, r²SCAN single point, 2 runs (44 atoms): 8 s (3×3×3 k-mesh) and 19 s (96 k-points) on 16 vCPUs (AMD EPYC).", "Our DFT code, r²SCAN single point with band energies, 3 runs (44 atoms, 3×3×3 k-mesh): from 11 s (bands at 15 k-points) to 22 s (bands at 124 k-points) on 16 vCPUs (AMD EPYC), summing to 50 s.", "Our DFT code, HSE06 single point with band energies (44 atoms, 12 k-points, bands at 5 k-points): 4.3 min on 16 vCPUs (Intel Xeon).", "Our DFT code, r²SCAN single point with band energies (44 atoms, 48 k-points, bands at 4 k-points): 18 s on 16 vCPUs (Intel Xeon).", "Our DFT code, r²SCAN DFPT Γ-point phonons, permittivity and Born charges with their ground state (44 atoms, 3×3×3 k-mesh, further k-points of its own for the field's response): 2.6 min on 16 vCPUs (Intel Xeon).", "pydefect, finite-size charge corrections, 27 runs: 2 to 7 s each on 4 vCPUs (AMD EPYC), summing to 83 s.", "Our DFT code, r²SCAN+rVV10 single point, 4 runs (88 atoms, 1 k-point): from 32 s to 90 s (spin-polarised) on 4 vCPUs (Intel Xeon), summing to 3.6 min.", "Our DFT code, r²SCAN+rVV10 single point with band energies (44 atoms, 48 k-points, bands at 4 k-points): 2.4 min on 4 vCPUs (Intel Xeon).", "Its runs, timed or not, include those on the perfect crystal, and any on an element, but not those behind its hull of competing phases."]}}